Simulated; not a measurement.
{"material": "amorphous Sn₅₀Si₃₀W₂₀ oxide", "nominal_atomic_percent": {"O": 68.75, "Si": 9.38, "Sn": 15.62, "W": 6.25}, "how_its_cells_were_made": "The learned potential PET-MAD-S 1.6 cooled 6 melts of about 100 atoms (starting temperature 3500 to 4000 K) at 78 to 89 K/ps, with its pressure corrected to DFT's, to 45% of their starting temperature, and then to 300 K in a few ps. VASP, in r²SCAN+rVV10 without spin, then relaxed each glass's atoms and volume at 0 K. Springs kept the hot anions from pairing. So fast a quench leaves more disorder than a real glass has, and the composition may really crystallise or unmix.", "cell": "Number 1 of 6. One cell's values scatter about the glass's.", "atoms_in_the_cell": {"O": 68, "Si": 9, "Sn": 16, "W": 6}, "structure": {"method": "A learned potential's quench, last relaxed in r²SCAN+rVV10 by our DFT code.", "cubic_cell_side_angstrom": 11.146, "positions_angstrom": {"O": [[1.8, 0.12, 6.07], [7.83, 3.73, 6.95], [9.02, 6.97, 3.45], [9.98, 5.78, 11.03], [10.4, 3.69, 6.94], [9.88, 4.58, 3.46], [4.34, 9.95, 2.95], [7.28, 0.92, 6.01], [6.91, 2.05, 0.11], [5.47, 2.63, 6.15], [10.28, 2.96, 1.45], [6.62, 10.37, 7.77], [0.61, 6.42, 9.15], [9.09, 2.92, 9.83], [3.89, 10.46, 7.7], [6.2, 2.82, 3.26], [10.64, 0.91, 3.23], [2.59, 5.37, 0.22], [2.36, 8.41, 7.71], [9.14, 5.73, 5.83], [9.03, 0.68, 8.26], [4.67, 0.16, 5.28], [2.12, 0.33, 3.53], [8.78, 2.39, 4.22], [1.63, 2.45, 0.27], [4.96, 6.48, 10.82], [4.05, 2.71, 10.32], [10.99, 8.05, 7.02], [7.87, 4.54, 1.37], [2.81, 6.48, 5.79], [7.95, 7.78, 0.57], [11.02, 9.18, 4.41], [4.94, 7.51, 4.48], [0.17, 4.06, 9.42], [0.52, 6.18, 4.61], [5.59, 8.81, 0.67], [8.34, 9.48, 5.57], [3.8, 1.13, 1.21], [7.07, 8.94, 3.04], [3.33, 3.74, 4.94], [6.45, 4.32, 9.78], [3.34, 7.55, 2.0], [0.56, 10.35, 8.63], [0.53, 7.12, 1.57], [7.4, 4.84, 4.13], [0.7, 1.91, 8.43], [6.82, 0.19, 1.94], [6.7, 8.1, 9.39], [8.82, 9.38, 8.13], [3.58, 1.88, 7.55], [2.03, 8.17, 10.62], [9.29, 5.49, 8.46], [3.86, 4.9, 8.52], [10.0, 0.38, 5.9], [4.78, 7.95, 6.98], [4.3, 8.7, 9.53], [5.93, 6.3, 2.25], [2.59, 9.0, 4.88], [10.37, 0.6, 11.08], [6.39, 1.73, 8.58], [7.85, 10.3, 10.29], [10.44, 8.73, 10.3], [5.18, 5.41, 6.14], [2.7, 0.46, 9.99], [9.5, 9.41, 1.93], [0.67, 3.08, 4.17], [1.72, 4.07, 7.04], [5.18, 3.85, 1.25]], "Si": [[7.37, 9.47, 8.92], [3.0, 1.67, 11.0], [3.89, 8.84, 7.98], [10.5, 5.54, 9.55], [5.42, 7.94, 10.41], [9.12, 4.69, 7.07], [8.93, 5.59, 4.24], [0.53, 3.41, 7.9], [4.46, 6.81, 5.84]], "Sn": [[4.01, 3.87, 6.85], [9.85, 7.58, 0.75], [5.24, 8.13, 2.67], [7.5, 9.67, 1.14], [0.72, 8.33, 8.81], [7.14, 2.96, 5.2], [9.0, 8.88, 3.82], [10.94, 2.42, 10.75], [1.17, 7.77, 5.65], [4.38, 4.64, 10.37], [1.66, 4.68, 5.05], [2.14, 0.49, 8.08], [0.41, 11.1, 4.69], [5.61, 1.68, 1.63], [5.28, 0.8, 7.13], [9.92, 10.59, 9.61]], "W": [[10.29, 2.74, 3.23], [7.29, 2.77, 9.7], [2.16, 7.01, 0.78], [3.38, 10.5, 4.33], [8.52, 10.93, 6.71], [6.48, 4.63, 2.34]]}}, "density": {"method": "The volume that VASP's r²SCAN+rVV10 gave after the learned potential's quench.", "known_error": "It was 4% from the measured density (root mean square) in 45 oxide glasses and dense films.", "g_per_cm3": 5.21}, "thermal_conductivity": {"method": "Calculated by the harmonic theory of Allen and Feldman, in r²SCAN+rVV10 without spin, by our plane-wave PAW DFT code. That relaxed the cell's atoms again at its volume, to 0.003 eV/Å, and found its force constants by perturbation theory, at 500 eV and Γ. They were interpolated to 4×4×4 wavevectors, with the long-ranged forces of the Born charges. A mode's diffusivity sums its couplings to the others by the heat flux, and we gave that sum's delta function a Gaussian's standard deviation of 1.2 meV, which is four spacings of the lower half of the modes. The modes have Bose–Einstein statistics, and the structure is frozen at every temperature. Anharmonicity, the long free paths of sound waves, any electrons' heat and a film's interfaces are left out.", "known_error": "It usually reads low, and it failed its check on films. For about 55 bulk oxide glasses at room temperature, it gave a median 0.8 of the measured value, and 0.65 to 1.1 for eight in ten. About a quarter of those were measured as diffusivities, which we multiplied by our own heat capacities. For 19 oxide and nitride films the median was 0.8 too, but that range was 0.5 to 1.6, and it predicted the changes between one laboratory's films no better than assuming none. In–Zn and In–Ga–Zn oxides read 0.45 to 0.75, and no oxide of Hf or Zr could be checked. Other temperatures are nearly unchecked, and the cold values can be much lower still, as Si₃N₄'s was at 100 K.", "at_300_k_w_per_m_k": 0.561, "along_x_y_and_z_at_300_k_w_per_m_k": [0.577, 0.551, 0.554], "by_temperature_w_per_m_k": {"100 K": 0.338, "150 K": 0.431, "200 K": 0.49, "250 K": 0.53, "300 K": 0.561, "400 K": 0.601, "500 K": 0.626, "600 K": 0.641}}, "dielectric_response": {"method": "Perturbation theory in r²SCAN+rVV10 by our DFT code, on a shifted 2×2×2 mesh, with the ions' part from the harmonic modes at Γ. One soft mode can dominate that part in a cell.", "known_error": "These weren't themselves checked against measurements. In 356 oxide cells both constants were a median 2% above those of a method in VASP, whose static constant erred by about 25% against measured oxides. That one was 1.6 to 1.8 times too high for five of nine films with much La or Zr, and only 0.4 to 0.6 of the four highest measured constants, those of Nb₂O₅, SrTa₂O₆, LaLuO₃ and a bismuth borate.", "electronic_dielectric_constant": 3.4, "static_dielectric_constant": 9.56, "mean_born_charges_e": {"O": -1.86, "Si": 3.35, "Sn": 4.2, "W": 4.87}}, "run_times": ["r²SCAN+rVV10 relaxation, perturbation theory with a field and Allen–Feldman sums in our DFT code (99 atoms): 563 s on 16 vCPUs (AMD EPYC)."]}